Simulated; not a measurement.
{"formula": "Sr3AgAl4", "space_group": "Pmmn", "property": "relaxed structure and formation energy", "method": {"name": "r²SCAN", "program": "dft", "known_error": "On alloys and other crystals with few anions or none in our tests, it missed measured formation enthalpies by 0.05 eV per atom and volumes by 1.5% on average. Its competing phases and elements may have used any of our builds. Put on one zero, their energies agreed within 0.13 meV per atom in nine of ten, but about one magnetic run in fifty ended in another state."}, "notes": ["A learned potential took the relaxation's first steps, and DFT finished it. No distortion of lower symmetry was looked for, except any that an order of spins or orbitals brings, so the crystal may be unstable against one.", "The hull is built from a list of measured and predicted phases of these elements, in the same method. Most of those were relaxed by a learned potential and then loosely by DFT, which in a few left the potential's cell as it was.", "In our tests the cohesive energies of 22 transition metals missed by 0.4 eV per atom on average, and a compound carries its elements' errors in proportion.", "The states at the Fermi level are averaged over about 0.1 eV.", "A label such as Sr1 counts that element's sites, in the structure's order.", "The formation energy is relative to fcc Sr (ferromagnetic in r²SCAN, unlike the real metal; the moments lower that metal by about 8 meV per Sr atom), fcc Ag and fcc Al.", "Our list of phases has no other structure of this formula, so none was compared."], "values": {"formation_energy_eV_per_atom": -0.254, "energy_above_hull_meV_per_atom": 44, "cohesive_energy_eV_per_atom": 3.08, "band_gap_eV": 0.0, "states_at_fermi_level_per_eV_per_atom": 0.43, "unenhanced_sommerfeld_coefficient_mJ_per_K2_per_mol_of_atoms": 1.02, "density_g_per_cm3": 3.45, "volume_Å3_per_atom": 28.76, "magnetic_order": "none", "dimensions_of_bonding": 3, "is_polar": false, "nearest_neighbours_Å": {"Ag–Al": 2.69, "Al–Al": 2.69, "Sr–Ag": 3.09}, "neighbours": {"Sr1": "2 Ag at 3.11 Å (145° apart), 8 Al (2 at 3.48, 2 at 3.49 and 4 at 3.57 Å) and 2 Sr at 3.83 Å", "Sr2": "1 Ag at 3.09 Å, 8 Al at 3.53 to 3.64 Å and 3 Sr at 3.83 Å", "Ag": "4 Al (2 at 2.69 and 2 at 2.73 Å) and 4 Sr (2 at 3.09 and 2 at 3.11 Å)", "Al1": "3 Al (2 at 2.69 and 1 at 2.79 Å), 1 Ag at 2.73 Å and 6 Sr (3 at 3.53, 1 at 3.55 and 2 at 3.57 Å)", "Al2": "4 Al (2 at 2.69, 1 at 2.92 and 1 at 3.01 Å), 1 Ag at 2.69 Å and 6 Sr at 3.48 to 3.64 Å"}, "lowest_mixture_of_other_formulas": [{"formula": "SrAl2", "space_group": "Imma", "share_of_atoms": 0.75, "formation_energy_eV_per_atom": -0.3, "structure_is_from": "the Materials Project"}, {"formula": "SrAg", "space_group": "Pnma", "share_of_atoms": 0.25, "formation_energy_eV_per_atom": -0.289, "structure_is_from": "the Materials Project"}], "energy_above_that_mixture_meV_per_atom": 44}, "structure": {"origin_choice": 2, "cell": {"a": 5.932, "b": 12.258, "c": 6.327}, "sites": [["Sr", "2a", 0.25, 0.25, 0.0348], ["Sr", "4e", 0.25, 0.5066, 0.6908], ["Ag", "2b", 0.25, 0.75, 0.8174], ["Al", "4e", 0.25, 0.6363, 0.1885], ["Al", "4f", 0.0038, 0.25, 0.5357]], "relaxed_in": "r²SCAN", "before_relaxation": {"source": "a calculated one from the Alexandria database", "space_group": "Pmmn", "origin_choice": 2, "cell": {"a": 5.899, "b": 12.294, "c": 6.391}, "sites": [["Sr", "2a", 0.25, 0.25, 0.0309], ["Sr", "4e", 0.25, 0.5069, 0.6923], ["Ag", "2b", 0.25, 0.75, 0.8213], ["Al", "4e", 0.25, 0.6346, 0.1893], ["Al", "4f", 0.003, 0.25, 0.5326]]}}, "notes_on_the_results": {"notes": ["No moments survive from a start with parallel spins."]}, "run_times": {"relaxation_and_ground_state": ["The learned potential PET-MAD, first guess at the structure, which DFT may not use (16 atoms): 11 s on 4 vCPUs (Intel Xeon).", "r²SCAN single point, 2 runs (16 atoms): 18 s (64 k-points, light settings) and 27 s (24 k-points, spin-polarised) on 4 vCPUs (Intel Xeon).", "r²SCAN single point, 2 runs (16 atoms): 6 s (196 k-points) and 6 s (64 k-points, spin-polarised, light settings) on 16 vCPUs (AMD EPYC).", "r²SCAN relaxation (16 atoms, 100 k-points, 4 steps): 9 s on 16 vCPUs (AMD EPYC).", "r²SCAN single point with band energies (16 atoms, 100 k-points, bands at 110 k-points): 9 s on 16 vCPUs (AMD EPYC).", "Together these used 12 vCPU-minutes."]}}